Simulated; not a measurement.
{"formula": "LuC2", "space_group": "I4/mmm", "property": "relaxed structure and ground state", "method": {"name": "r²SCAN+D4", "program": "dft", "in_general": "The crystal is relaxed with density functional theory in a plane-wave PAW code, using r²SCAN+D4, with spin. That is r²SCAN, a meta-GGA functional, with the D4 correction for dispersion forces. DFT starts from a learned potential's guess (PET-MAD or PET-OMat) where that lies near the starting structure, and from the starting structure too where the guess goes far. A few collinear magnetic orders are tried wherever a moment survives, and the relaxation keeps the starting symmetry unless such an order lowers it. All this is at 0 K, for perfectly ordered crystals, without zero-point energy, spin–orbit coupling or a Hubbard U. D4 adds an attraction between pairs of atoms, whose strength goes by their elements, their numbers of neighbours and their estimated charges, and a term for triples. For many elements the pairs' strength can change abruptly with the number of neighbours, which put steps of up to 40 meV per atom in the energies of their measured crystals as we scaled the cells. Such steps turned up with Be, Na, Mg, K, Ca, Cr, Mn, Fe, Co, Ni, Rb, Sr, Tc, Ru, Pd, In, Sn, Cs, Ba, Eu, Re, Os, Tl and Pb, though seldom with some of them. Smaller ones, of up to about 7 meV per atom, also turned up with some of the other elements, most often Mo and W."}, "values": {"volume_Å3_per_atom": 12.59, "density_g_per_cm3": 8.75, "formation_energy_eV_per_atom": -0.324, "band_gap_eV": 0.0, "magnetic_order": "none"}, "structure": {"cell": {"a": 3.545, "c": 6.011}, "sites": [["Lu", "2a", 0, 0, 0], ["C", "4e", 0, 0, 0.392]], "relaxed_in": "r²SCAN+D4", "starting_structure": "a calculated one from the Materials Project", "before_relaxation": {"space_group": "I4/mmm", "cell": {"a": 3.566, "c": 6.058}, "sites": [["Lu", "2a", 0, 0, 0], ["C", "4e", 0, 0, 0.3921]]}}, "notes_on_the_results": {"notes": ["Relaxed LuC₂: space group I4/mmm, 3 atoms in the primitive cell, 12.59 Å³ per atom, 8.75 g/cm³", "Neighbours: Lu has 10 C (2 at 2.36 and 8 at 2.59 Å) and 4 Lu at 3.55 Å. C has 1 C at 1.30 Å and 5 Lu (1 at 2.36 and 4 at 2.59 Å).", "Formation energy: −0.324 eV per atom, from hcp Lu (space group P6_3/mmc, ferromagnetic in r²SCAN+D4, unlike the real metal; the moments lower it by about 25 meV per atom) and graphite (space group P6_3/mmc).", "Magnetism: no moments. No lower state came from starting with parallel spins.", "Band gap (r²SCAN+D4): none, so it is a metal. The density of states at the Fermi level, averaged over about 0.1 eV, is 0.22 per eV per atom."]}, "run_times": {"this_calculation": ["r²SCAN+D4 single point, 4 runs (3 atoms): from 4 s to 5 s (both of those: 800 k-points, spin-polarised, light settings) on 4 vCPUs (AMD EPYC), summing to 18 s.", "r²SCAN+D4 relaxation (3 atoms, 972 k-points, 6 steps): 10 s on 4 vCPUs (AMD EPYC).", "r²SCAN+D4 relaxation (3 atoms, 5,488 k-points, 6 steps): 9 s on 16 vCPUs (AMD EPYC).", "r²SCAN+D4 single point with band energies (3 atoms, 1,152 k-points, bands at 463 k-points): 8 s on 4 vCPUs (AMD EPYC).", "Together these used 4.8 vCPU-minutes."]}}